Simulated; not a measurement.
{"formula": "Na5CeSe4", "space_group": "Immm", "property": "relaxed structure and formation energy", "method": {"name": "r²SCAN+rVV10", "program": "dft", "known_error": "On compounds with a large volume per atom in our tests, it missed measured formation enthalpies by 0.06 eV per atom and volumes by 1.7% on average. Its competing phases and elements may have used any of our builds. Put on one zero, their energies agreed within 0.13 meV per atom in nine of ten, but about one magnetic run in fifty ended in another state."}, "notes": ["A learned potential took the relaxation's first steps, and DFT finished it. No distortion of lower symmetry was looked for, except any that an order of spins or orbitals brings, so the crystal may be unstable against one.", "The hull is built from a list of measured and predicted phases of these elements, in the same method. Most of those were relaxed by a learned potential and then loosely by DFT, which in a few left the potential's cell as it was.", "A label such as Na1 counts that element's sites, in the structure's order.", "The formation energy is relative to bcc Na, fcc Ce and trigonal Se.", "Our list of phases has no other structure of this formula, so none was compared.", "r²SCAN leaves the 4f electron of trivalent Ce at the Fermi level, which can make an insulator a metal. A partly filled 4f shell has several states in r²SCAN, and a calculation can end in one that is up to 0.1 eV per atom above the lowest.", "Its gap is called direct or indirect in the zone of the magnetic cell, which is twice as large as the crystal's primitive cell and folds its bands.", "r²SCAN+rVV10 can choose the wrong magnetic order, or give one to a crystal that really has none.", "The moment on Ce is the spin alone, without the orbital moment, which opposes the spin and is usually larger."], "caution": "Some of these results are doubtful; see the notes after them.", "values": {"formation_energy_eV_per_atom": -1.476, "energy_above_hull_meV_per_atom": 55, "cohesive_energy_eV_per_atom": 3.56, "band_gap_eV": 1.04, "gap_is_direct": true, "least_direct_gap_eV": 1.04, "density_g_per_cm3": 3.41, "volume_Å3_per_atom": 27.78, "magnetic_order": "antiferromagnetic", "kind_of_order_is_decided_in_this_method": false, "net_moment_μB_per_formula_unit": 0.0, "dimensions_of_bonding": 3, "is_polar": false, "nearest_neighbours_Å": {"Na–Se": 2.8, "Ce–Se": 2.99}, "neighbours": {"Na1": "4 Se at 2.95 Å [NaSe₄ square, angles 82 to 98°]", "Na2": "4 Se (1 at 2.80, 2 at 2.88 and 1 at 2.95 Å) [NaSe₄, with angles of 98, 101, 113 and 130°]", "Ce": "6 Se (4 at 2.99 and 2 at 3.09 Å) [CeSe₆ octahedron, angles 84 to 96°]", "Se1": "4 Na (2 at 2.80 and 2 at 2.95 Å) and 2 Ce at 2.99 Å", "Se2": "6 Na (4 at 2.88 and 2 at 2.95 Å) and 1 Ce at 3.09 Å"}, "shortest_distances_of_other_pairs_Å": {"Na–Na": 3.24, "Na–Ce": 3.95}, "lowest_mixture_of_other_formulas": [{"formula": "Na2Se", "space_group": "Fm-3m", "share_of_atoms": 0.6, "formation_energy_eV_per_atom": -1.253, "structure_is_from": "the Materials Project"}, {"formula": "NaCeSe2", "space_group": "R-3m", "share_of_atoms": 0.4, "formation_energy_eV_per_atom": -1.948, "structure_is_from": "the Materials Project"}], "energy_above_that_mixture_meV_per_atom": 55}, "structure": {"cell": {"a": 4.437, "b": 7.897, "c": 15.857}, "sites": [["Na", "2a", 0, 0, 0], ["Na", "8l", 0, 0.2301, 0.3237], ["Ce", "2d", 0.5, 0, 0.5], ["Se", "4h", 0, 0.2541, 0.5], ["Se", "4j", 0.5, 0, 0.3049]], "relaxed_in": "r²SCAN+rVV10", "before_relaxation": {"source": "a calculated one from the Alexandria database", "space_group": "Immm", "cell": {"a": 4.479, "b": 7.953, "c": 16.058}, "sites": [["Na", "2a", 0, 0, 0], ["Na", "8l", 0, 0.2298, 0.3241], ["Ce", "2d", 0.5, 0, 0.5], ["Se", "4h", 0, 0.2522, 0.5], ["Se", "4j", 0.5, 0, 0.3062]]}}, "notes_on_the_results": {"notes": ["Through its 4 Se, Na1 shares edges with 2 Na and 2 Ce, and corners with 8 Na (Na–Se–Na 93°) and 4 Ce. Through its 4 Se, Na2 shares edges with 3 Na and 2 Ce, and corners with 12 Na (Na–Se–Na 93 to 172°) and 1 Ce. Through its 6 Se, Ce shares edges with 10 Na and 2 Ce, and corners with 8 Na.", "The magnetic order is undecided, since the lowest states are too close to rank with confidence.", "Beside the open 4f shell of trivalent Ce, the gap in r²SCAN+rVV10 usually opens at the 4f levels, and one of this size was typically a third of HSE06's in our tests."]}, "run_times": {"relaxation_and_ground_state": ["The learned potential PET-MAD, first guess at the structure, which DFT may not use (10 atoms): 16 s on 4 vCPUs (Intel Xeon).", "r²SCAN+rVV10 single point, 7 runs (spin-polarised): from 26 s to 47 s (both of those: 10 atoms, 60 k-points, light settings) on 4 vCPUs (Intel Xeon), summing to 4.5 min.", "r²SCAN+rVV10 single point, 5 runs (spin-polarised): from 17 s (20 atoms, 30 k-points, light settings) to 5.0 min (20 atoms, 100 k-points) on 16 vCPUs (Intel Xeon), summing to 6.6 min.", "r²SCAN+rVV10 relaxation (10 atoms, 45 k-points, spin-polarised, 6 steps): 79 s on 16 vCPUs (Intel Xeon).", "r²SCAN+rVV10 single point (10 atoms, 45 k-points, light settings): 7 s on 4 vCPUs (Intel Xeon).", "r²SCAN+rVV10 single point, 2 runs (20 atoms, spin-polarised): 12 s (30 k-points, light settings) and 36 s (120 k-points) on 16 vCPUs (Intel Xeon).", "r²SCAN+rVV10 single point with band energies, 2 runs (20 atoms, 120 k-points, spin-polarised): 47 s (bands at 40 k-points) and 52 s (bands at 63 k-points) on 16 vCPUs (Intel Xeon).", "Together these used 3.1 vCPU-hours."]}}